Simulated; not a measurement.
{"formula": "MgMoO4", "space_group": "P2/c", "property": "Seebeck coefficient against doping and temperature", "of": {"carriers": "electrons"}, "method": {"name": "Boltzmann equation at a constant relaxation time, on r²SCAN's bands with spin–orbit coupling", "program": "The DFT code and BoltzTraP2 26.3.1"}, "notes": ["BoltzTraP2 interpolated the bands from 340 k-points that symmetry leaves distinct, and misses further points near the edges by about 1 meV.", "Each mass is that of one parabolic band with as many electrons and the same conductivity or Seebeck coefficient.", "The values without an axis are for grains of all orientations side by side. In so low a symmetry the axes are the conductivity's principal ones, which are found anew at each doping and temperature.", "While one sign of carrier conducts, the coefficient depends on how the relaxation time changes with energy, and not on its length. The second set of values has scattering in proportion to the density of states, which in doped crystals missed measurements by more, nearly always falling short, and sometimes had the wrong sign.", "Doping only moves the Fermi level in the static crystal's bands, which is crude at 10²¹ per cm³. Phonon drag and polarons are left out, and whether the crystal can be so doped or so heated isn't calculated.", "The remaining notes are on the crystal's structure and ground state.", "The gap in r²SCAN is typically 20 to 30% too narrow, by our tests."], "caution": "Some of these results are doubtful; see the notes after them.", "values": {"net_doping_per_cm3": [1e+18, 1e+19, 1e+20, 1e+21], "seebeck_coefficient_microvolt_per_K": {"300 K": [-594, -396, -210, -81], "600 K": [-706, -508, -313, -145], "900 K": [-768, -570, -373, -189]}, "seebeck_coefficient_with_scattering_by_density_of_states_microvolt_per_K": {"300 K": [-525, -328, -145, -19], "600 K": [-624, -426, -232, -68], "900 K": [-687, -488, -292, -113]}, "seebeck_coefficient_by_axis_microvolt_per_K": {"best conducting": {"300 K": [-600, -402, -216, -85], "600 K": [-706, -508, -314, -139], "900 K": [-758, -559, -362, -172]}, "second": {"300 K": [-593, -396, -210, -88], "600 K": [-719, -521, -328, -166], "900 K": [-791, -593, -397, -214]}, "third": {"300 K": [-578, -381, -192, -40], "600 K": [-663, -465, -269, -89], "900 K": [-723, -524, -328, -147]}}, "conductivity_over_relaxation_time_1e18_per_ohm_m_s": {"300 K": [0.013, 0.13, 1.2, 9.5], "600 K": [0.01, 0.1, 0.98, 8.2], "900 K": [0.0079, 0.079, 0.78, 6.9]}, "conductivity_over_relaxation_time_by_axis_1e18_per_ohm_m_s": {"best conducting": {"300 K": [0.018, 0.18, 1.7, 14], "600 K": [0.014, 0.14, 1.4, 12], "900 K": [0.011, 0.11, 1.1, 9.7]}, "second": {"300 K": [0.014, 0.14, 1.4, 11], "600 K": [0.012, 0.12, 1.1, 10], "900 K": [0.01, 0.1, 1.0, 9.3]}, "third": {"300 K": [0.0063, 0.062, 0.58, 3.4], "600 K": [0.0039, 0.039, 0.37, 2.4], "900 K": [0.0025, 0.025, 0.24, 1.8]}}, "fermi_level_above_the_conduction_band_bottom_eV": {"300 K": [-0.11, -0.05, 0.01, 0.13], "600 K": [-0.29, -0.17, -0.05, 0.1], "900 K": [-0.51, -0.33, -0.15, 0.06]}, "conductivity_mass_in_electron_masses": {"300 K": [2.2, 2.2, 2.3, 3.0], "600 K": [2.8, 2.8, 2.9, 3.4], "900 K": [3.5, 3.6, 3.6, 4.1]}, "seebeck_mass_in_electron_masses": {"300 K": [2.2, 2.2, 2.2, 2.8], "600 K": [2.6, 2.6, 2.6, 2.9], "900 K": [2.8, 2.8, 2.8, 2.9]}, "highest_power_factor_over_relaxation_time_1e10_W_per_m_K2_s": {"300 K": 6.4, "600 K": 17, "900 K": 25}, "doping_at_that_power_factor_per_cm3": {"300 K": 5e+20, "600 K": 1e+21, "900 K": 1e+21}, "seebeck_coefficient_at_that_power_factor_microvolt_per_K": {"300 K": -111, "600 K": -145, "900 K": -189}, "gap_of_these_bands_eV": 2.91}, "structure": {"cell": {"a": 4.691, "b": 5.701, "c": 4.884, "beta": 89.98}, "sites": [["Mg", "2e", 0, 0.177, 0.25], ["Mo", "2f", 0.5, 0.6895, 0.25], ["O", "4g", 0.2438, 0.1217, 0.5975], ["O", "4g", 0.2836, 0.3931, 0.0591]], "relaxed_in": "r²SCAN", "starting_structure": "a calculated one from the Materials Cloud three-dimensional crystals database, as copied in the data set Massive Atomic Diversity"}, "ground_state": {"method": "r²SCAN", "program": "dft", "energy_above_hull_meV_per_atom": 6, "magnetic_order": "none"}, "notes_on_the_results": {"notes": ["The bands have a gap of 2.91 eV, against a gap of 2.91 eV without spin–orbit coupling.", "Within 0.3 eV of their bottom, the conduction bands have minima at the zone-boundary point k = (0, 0.5, 0) (one valley). Here k is in the reciprocal axes of the conventional cell. Valleys with a barrier of under 15 meV between them count as one.", "The highest power factor is sought among the dopings of 10¹⁷ to 10²¹ per cm³ that give the coefficient the carriers' own sign, and leave the Fermi level within 0.5 eV of the gap. At 600 and 900 K it is still rising at one of those limits.", "The remaining notes are on the crystal's structure and ground state.", "The crystal lies 6 meV per atom above another structure of this formula, a measured one (COD 2300504) in space group C2/m."], "on_the_method": {"known_error": "In our only tests with gaps over 1 eV in r²SCAN, on three oxides and TiCoSb, whose gaps reach 2.2 eV, it fell short of all 14 measured coefficients, typically by a third."}}, "run_times": {"this_property": ["r²SCAN+SOC single point with band energies, 3 runs (12 atoms, 72 k-points): from 7 s (bands at 14 k-points) to 25 s (bands at 269 k-points) on 16 vCPUs (AMD EPYC), summing to 41 s.", "BoltzTraP2, band interpolation and Boltzmann transport (12 atoms, 14 bands, 340 irreducible k-points): 8 s on 4 vCPUs (AMD EPYC).", "BoltzTraP2, band interpolation and search for valleys (12 atoms, 14 bands, 340 irreducible k-points): 4 s on 4 vCPUs (AMD EPYC).", "Together these used 12 vCPU-minutes."]}}